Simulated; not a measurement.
{"formula": "NbN", "space_group": "P-6m2", "property": "core-level shift in X-ray photoemission", "of": {"line": "Nb 3d", "reference": "niobium, in space group 229"}, "method": {"name": "r²SCAN without spin–orbit coupling, with a core electron lifted to the Fermi level on one atom in a supercell of 54 atoms, and the valence electrons relaxed (ΔSCF). Our own script subtracts the reference crystal's result", "program": "VASP 6.6.1", "known_error": "In our tests on 43 lines of metals it missed the measured shifts by 0.3 eV on average, and Pd's and Pt's in intermetallics were about 0.6 too high."}, "notes": ["A positive shift is a higher binding energy than the reference's. The initial-state part is from the level's depth in the ground state, and the screening part is positive where the hole is screened less well than in the reference. Satellites, vibrations and surfaces are left out.", "The level's depth is from the crystal's own cell, and the screening part from two runs of the supercell with the same settings, with the hole and without. There the hole's atom is a species of its own, and the others may have softer PAW files.", "The reference was calculated at its measured structure.", "The remaining notes are on the crystal's structure and ground state.", "A real form can lie above another if it is made at high pressure or temperature. DFT can also misrank two forms, as r²SCAN puts rutile above anatase, and hcp Co above bcc."], "caution": "Some of these results are doubtful; see the notes after them.", "structure": {"cell": {"a": 2.953, "c": 2.877}, "sites": [["Nb", "1a", 0, 0, 0], ["N", "1d", "1/3", "2/3", 0.5]], "relaxed_in": "r²SCAN", "starting_structure": "a calculated one from the Materials Project"}, "values": {"binding_energy_from_the_fermi_level_eV": 203.88, "binding_energy_shift_eV": 1.58, "initial_state_part_eV": 1.24, "screening_part_eV": 0.34, "counted_from": "the Fermi level", "reference_counted_from": "the Fermi level"}, "ground_state": {"method": "r²SCAN", "program": "our DFT code", "energy_above_hull_meV_per_atom": 6, "magnetic_order": "none"}, "notes_on_the_results": {"notes": ["The supercell has few carriers with which to screen the hole, and its Fermi level rises by 0.2 eV, so the energy may be too high by up to that much.", "The remaining notes are on the crystal's structure and ground state.", "The crystal lies 6 meV per atom above another structure of this formula, one built by analogy with a form of TaN, in space group P-62m."]}, "run_times": {"this_property": ["VASP, r²SCAN ground state with its core levels, 2 runs: 19 s (1 atom, 23×23×23 k-mesh) and 47 s (2 atoms, 11,132 k-points) on 16 vCPUs (AMD EPYC).", "VASP, r²SCAN ΔSCF core-level binding energy from a ground state and a core-hole run, 2 runs (4×4×4 k-mesh): 7.2 min (27 atoms) and 9.6 min (54 atoms) on 16 vCPUs.", "Together these used 4.8 vCPU-hours.", "Its runs, timed or not, include those on its reference."]}}